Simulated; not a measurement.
{"formula": "Ru3Se8", "space_group": "R-3", "property": "magnetic moments under pressure", "method": {"name": "r²SCAN, from cells of slightly less and more volume with the shape and atoms relaxed, at 0 K", "program": "dft", "known_error": "In our tests of r²SCAN on three strongly magnetic metals, the net moment's fall with pressure was within 12% of the measured one in two of them, but three times too small in YFe₂, and in 29 crystals whose d ln m/d ln V was 1 or more, another meta-GGA found no magnetic order in half, and typically differed by a factor of two in the rest."}, "caution": "The crystal's structure or ground state is in some doubt; see the notes after the results.", "values": {"log_moment_slope_with_log_volume": 20.8, "hydrostatic_bulk_modulus_GPa": 86.8}, "structure": {"cell": {"a": 8.59, "c": 10.222}, "sites": [["Ru", "9d", 0.5, 0, 0.5], ["Se", "6c", 0, 0, 0.121], ["Se", "18f", 0.014, 0.2665, 0.3705]], "relaxed_in": "r²SCAN", "starting_structure": "a calculated one, made by putting other elements into a structure from the Materials Project or the Crystallography Open Database and relaxing it with the learned potential PET-OMat"}, "ground_state": {"method": "r²SCAN", "program": "dft", "energy_above_hull_meV_per_atom": 67, "magnetic_order": "antiferromagnetic", "kind_of_order_is_decided_in_this_method": false}, "notes_on_the_results": {"notes": ["With 2% less and more volume (steps of 0.02 in ln V), and the shape and atoms relaxed, in the same magnetic order, the pressure changes by +1.81 and −1.66 GPa, which is a bulk modulus of 86.8 GPa. Each 1% of volume changes a by 0.30% and c by 0.40%.", "The integral of the spin density's size, which is 0.05 μB per atom, changes by −44.81% when squeezed and by +38.23% when stretched, so d ln m/d ln V is 20.76.", "The remaining notes are on the crystal's structure and ground state.", "The magnetic order is undecided, since the lowest states are too close to rank with confidence. DFT often gives a metal weak moments that the real one lacks, so this one's may not be real."]}, "run_times": {"this_property": ["r²SCAN relaxation in a fixed cell, 9 runs (22 atoms, 192 k-points, spin-polarised): from 86 s (1 step) to 14 min (4 steps) on 16 vCPUs, summing to 52 min."]}}